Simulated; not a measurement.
{"formula": "Rb2KVH6", "space_group": "Fm-3m", "property": "effective masses", "method": {"name": "r²SCAN without spin–orbit coupling or phonons, as the bare bands' conductivity masses, averaged over each edge's carriers at 300 K", "program": "The DFT code and BoltzTraP2 26.3.1"}, "notes": ["The distance to the next band is the least at one k-point, among the states within 0.1 eV of the edge.", "The masses are averaged over magnetic domains.", "A density-of-states mass is that of one band with both spins which would hold as many carriers.", "The moments are held in their order, which a real crystal may have lost at 300 K. Another order, even of nearly the same energy, can halve or double a heavy mass.", "Values are capped at 50 mₑ. A heavier mass is only rough, and the interpolation's noise can make it far too light.", "The remaining notes are on the crystal's structure and ground state.", "r²SCAN can choose the wrong magnetic order, or give one to a crystal that really has none."], "caution": "Some of these results are doubtful; see the notes after them.", "values": {"electron_mass_mₑ": 35, "electron_density_of_states_mass_mₑ": 12, "effective_density_of_conduction_states_at_300_K_per_cm3": 1e+21, "conduction_bottom_at": "L", "distance_to_the_next_conduction_band_of_its_spin_eV": 1.72, "distance_to_the_conduction_bottom_of_the_other_spin_eV": 0.84, "hole_mass_mₑ": "over 50", "hole_density_of_states_mass_mₑ": 33, "effective_density_of_valence_states_at_300_K_per_cm3": 4.8e+21, "valence_top_at": "X", "distance_to_the_next_valence_band_of_its_spin_eV": 0.0, "distance_to_the_valence_top_of_the_other_spin_eV": 1.61}, "structure": {"cell": {"a": 8.78}, "sites": [["Rb", "8c", 0.25, 0.25, 0.25], ["K", "4a", 0, 0, 0], ["V", "4b", 0.5, 0.5, 0.5], ["H", "24e", 0.294, 0, 0]], "relaxed_in": "r²SCAN", "starting_structure": "a calculated one from the Alexandria database"}, "ground_state": {"method": "r²SCAN", "program": "dft", "energy_above_hull_meV_per_atom": 35, "magnetic_order": "ferromagnetic", "kind_of_order_is_decided_in_this_method": false}, "notes_on_the_results": {"notes": ["Holes, whose edge lies at X: 78 mₑ in all directions. Their density-of-states mass, that of one band with both spins which would hold as many carriers as all their valleys do, is 33.1 mₑ. At the edge's own wavevector, the next band of its spin lies 0.13 eV lower. Among the states within 0.1 eV of the edge, that vertical distance falls to zero. The other spin's edge lies about 1.61 eV lower.", "The gap of these bands, 1.02 eV, is well under HSE06's, 3.16, but HSE06 can overstate the gaps of such compounds, so either may be the nearer.", "The remaining notes are on the crystal's structure and ground state.", "The magnetic order is undecided, since an order that lay near or below parallel spins in rougher runs has no final run on this structure.", "A distortion to a lower symmetry shifts atoms by up to 0.03 Å, which is averaged out in the structure that is given.", "Without a U, the gap in r²SCAN of a compound with moments on an open d shell can be several times too narrow."], "on_the_method": {"known_error": "We have no test on magnets or on bands as narrow as its electrons' and holes', whose masses depend strongly on the functional, and whose real carriers often hop as small polarons."}}, "run_times": {"this_property": ["r²SCAN single point with band energies, 4 runs (10 atoms, 6×6×6 k-mesh, spin-polarised): from 7 s (bands at 44 k-points) to 13 s (bands at 320 k-points) on 16 vCPUs (Intel Xeon), summing to 37 s.", "BoltzTraP2, band interpolation and Boltzmann transport (10 atoms, 3 bands, 84 irreducible k-points): 5 s on 4 vCPUs (AMD EPYC).", "Together these used 10 vCPU-minutes."]}}